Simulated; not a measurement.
{"formula": "Fe4Ni5Rh4", "space_group": "I4/m", "property": "plasma frequency and Fermi velocity", "method": {"name": "r²SCAN", "program": "The DFT code and BoltzTraP2 26.3.1", "known_error": "In our tests on 28 metals, its plasma frequencies missed the measured ones by 13% in the median and were mostly too high, most of all in the magnets Fe and FeSn, at 1.7 and 2.6 times the measured."}, "notes": ["BoltzTraP2 interpolated the bands from 10152 irreducible k-points. The sums over the Fermi surface are at 300 K, without spin–orbit coupling. The plasma frequency is Drude's, unscreened. All electrons are taken to have one mean free path λ, which isn't calculated. Correlations that make electrons heavier are left out.", "These are the figures of the magnetic order that is given, and can change much with that order.", "The remaining notes are on the crystal's structure and ground state.", "r²SCAN puts the magnetic metals Cr, Fe and Co too low in energy beside many of their compounds, so one that has been made can seem unstable, most of all where that element is among its competing phases.", "r²SCAN can give a metal moments that are too large, or that the real one lacks, and can choose the wrong order."], "caution": "The crystal's structure or ground state is in some doubt; see the notes after the results.", "values": {"plasma_frequency_eV": 4.08, "rms_fermi_velocity_1e5_m_per_s": 4.04, "resistivity_times_mean_free_path_1e-16_ohm_m2": 14.5, "spin_polarisation_of_current_percent": 62}, "structure": {"cell": {"a": 9.268, "c": 3.699}, "sites": [["Fe", "8h", 0.143, 0.2224, 0], ["Ni", "2a", 0, 0, 0], ["Ni", "8h", 0.3177, 0.4568, 0], ["Rh", "8h", 0.0906, 0.6208, 0]], "relaxed_in": "r²SCAN", "starting_structure": "a calculated one from the Alexandria database"}, "ground_state": {"method": "r²SCAN", "program": "dft", "energy_above_hull_meV_per_atom": 54, "magnetic_order": "ferromagnetic"}, "notes_on_the_results": {"notes": ["The resistivity times λ is 15.2 × 10⁻¹⁶ Ω m² in the ab plane and 13.2 along c, with a harmonic mean of 14.5.", "The mean plasma frequency is 3.67 eV for the majority spin and 1.79 eV for the minority spin, which add in squares. In these sums the two spins have 0.17 and 0.31 states per eV and atom, with root-mean-square velocities of 6.05 and 2.21 × 10⁵ m/s. With one relaxation time, the current's spin polarisation is 62%, in favour of the majority spin.", "The remaining notes are on the crystal's structure and ground state.", "The ground state leaves out spin–orbit coupling, which is strong on Rh, and can change or remove the moments, and with them the order and any gap."]}, "run_times": {"this_property": ["r²SCAN single point with band energies, 65 runs (13 atoms, 648 k-points, spin-polarised): from 19 s (bands at 96 k-points) to 66 s (bands at 293 k-points) on 16 vCPUs, summing to 39 min.", "BoltzTraP2, band interpolation and Boltzmann transport, 4 runs (13 atoms): from 18 s (18 bands, 96 irreducible k-points) to 26 s (19 bands, 1,311 irreducible k-points) on 4 vCPUs (AMD EPYC), summing to 89 s.", "BoltzTraP2, band interpolation and Boltzmann transport, 2 runs (13 atoms, 19 bands): 70 s (3,515 irreducible k-points) and 6.7 min (10,152 irreducible k-points) on 32 vCPUs.", "Together these used 15 vCPU-hours."]}}